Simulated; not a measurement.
{"formula": "SrO", "space_group": "P6_3/mmc", "property": "electric field gradients and quadrupole couplings", "method": {"name": "r²SCAN", "program": "dft", "known_error": "In our tests on 74 crystals, 83 quadrupole couplings of various elements lay typically 10% from the measured ones, and within 25% four times in five, though small ones can be far off."}, "notes": ["The gradients are for atoms at rest. Vzz is the tensor's principal value of largest size. A coupling is the size of eQVzz/h, for the isotope's tabulated quadrupole moment Q (Stone, IAEA, INDC(NDS)-0833, 2021). A site's number counts its element's sites in the structure's order.", "The remaining notes are on the crystal's structure and ground state.", "The gap in r²SCAN is typically 20 to 30% too narrow, by our tests."], "structure": {"cell": {"a": 3.609, "c": 48.526}, "sites": [["Sr", "2a", 0, 0, 0], ["Sr", "2c", "1/3", "2/3", 0.25], ["Sr", "4e", 0, 0, 0.1254], ["Sr", "4f", "1/3", "2/3", 0.0627], ["Sr", "4f", "1/3", "2/3", 0.6873], ["O", "4e", 0, 0, 0.2181], ["O", "4f", "1/3", "2/3", 0.1564], ["O", "4f", "1/3", "2/3", 0.5309], ["O", "4f", "1/3", "2/3", 0.5946]], "relaxed_in": "r²SCAN", "starting_structure": "a guess, made by putting other elements into another crystal's structure, and relaxing or resizing it with learned potentials"}, "values": {"sites": {"Sr1": {"Vzz_1e21_V_per_m2": -0.82, "asymmetry": 0.0, "isotope": "87Sr", "quadrupole_coupling_size_MHz": 6.02, "highest_NQR_line_MHz": 1.0}, "Sr2": {"Vzz_1e21_V_per_m2": -5.17, "asymmetry": 0.0, "isotope": "87Sr", "quadrupole_coupling_size_MHz": 38.2, "highest_NQR_line_MHz": 6.36}, "Sr3": {"Vzz_1e21_V_per_m2": -0.9, "asymmetry": 0.0, "isotope": "87Sr", "quadrupole_coupling_size_MHz": 6.67, "highest_NQR_line_MHz": 1.11}, "Sr4": {"Vzz_1e21_V_per_m2": -5.17, "asymmetry": 0.0, "isotope": "87Sr", "quadrupole_coupling_size_MHz": 38.2, "highest_NQR_line_MHz": 6.36}, "Sr5": {"Vzz_1e21_V_per_m2": -0.9, "asymmetry": 0.0, "isotope": "87Sr", "quadrupole_coupling_size_MHz": 6.67, "highest_NQR_line_MHz": 1.11}, "O1": {"Vzz_1e21_V_per_m2": -0.71, "asymmetry": 0.0, "Vzz_axis": "along c", "isotope": "17O", "quadrupole_coupling_size_MHz": 0.438, "highest_NQR_line_MHz": 0.131}, "O2": {"Vzz_1e21_V_per_m2": 0.098, "asymmetry": 0.02, "Vzz_axis": "along c", "isotope": "17O", "quadrupole_coupling_size_MHz": 0.06, "highest_NQR_line_MHz": 0.018}, "O3": {"Vzz_1e21_V_per_m2": -0.72, "asymmetry": 0.0, "Vzz_axis": "along c", "isotope": "17O", "quadrupole_coupling_size_MHz": 0.444, "highest_NQR_line_MHz": 0.133}, "O4": {"Vzz_1e21_V_per_m2": -0.71, "asymmetry": 0.0, "Vzz_axis": "along c", "isotope": "17O", "quadrupole_coupling_size_MHz": 0.438, "highest_NQR_line_MHz": 0.132}}}, "ground_state": {"method": "r²SCAN", "program": "dft", "energy_above_hull_meV_per_atom": 37, "magnetic_order": "none"}, "notes_on_the_results": {"notes": ["By Löwdin's projections, O1's p orbital along the axis of Vzz holds 1.67 electrons, and the two across it 1.66 each on average; O3's p orbital along the axis of Vzz holds 1.67 electrons, and the two across it 1.66 each on average; O4's p orbital along the axis of Vzz holds 1.67 electrons, and the two across it 1.66 each on average. These counts move charge from anions to cations, so they compare only between sites with like neighbours, and to about 0.03 electron. In our tests an imbalance of under 0.2 electron followed the gradient poorly.", "The remaining notes are on the crystal's structure and ground state.", "The crystal's relaxation began in space group Cmcm with 32 atoms in the primitive cell, and ended within 0.03 Å of the higher symmetry of space group P6_3/mmc.", "The crystal lies 37 meV per atom above another structure of this formula, a measured one (COD 7200689) in space group Fm-3m."]}, "run_times": {"this_property": ["r²SCAN single point with electric field gradients (32 atoms, 100 k-points): 13 s on 16 vCPUs (AMD EPYC).", "r²SCAN single point (32 atoms, 100 k-points): 28 s on 16 vCPUs (AMD EPYC).", "Together these used 11 vCPU-minutes."]}}